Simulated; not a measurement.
{"formula": "MgZr5Co6", "space_group": "Immm", "property": "orbital make-up of the electronic states", "method": {"name": "r²SCAN, with Löwdin's projections of the states", "program": "our DFT code", "known_error": "In our tests on 61 crystals, our DFT code and VASP agreed within 0.05 eV on a centre and 1 point on a share nine times in ten, but another choice of orbitals often changes a share by 10 to 60% of itself, and typically moves a centre by 0.1 eV, or by 0.3 for an early metal's d and 0.7 for a metal's p."}, "notes": ["Our DFT code projects the states on free atoms' orbitals, made orthogonal by Löwdin's method, and our own script averages over energy, so counts and shares are approximate.", "A shell's centre is the mean energy of the middle 80% of its filled states, over all its element's atoms, and its marks are the means around their 10% and 90% points. Its count includes its share of the bonds, so a formally empty shell has one too.", "Energies are from the Fermi level, and states are counted down to −12 eV, or −17 for Zr 4d. A shell may have gaps between its marks, so its centre is a mean and needn't be a level. Weight in a distant band can pull a mark far out, and the centre too.", "Densities of states are of both spins, and are converged to about 5%, except beside narrow peaks and in dips. Those at the Fermi level are averaged over about 0.1 eV, so beside a steep edge they take in its tail.", "The rest of the states lies in shells that aren't named, such as most elements' outer s, or in no orbital, as between the atoms. Most metals' empty p shells aren't projected on, so their neighbours' counts and shares take in part of that weight.", "The remaining notes are on the crystal's structure and ground state.", "r²SCAN puts the magnetic metals Cr, Fe and Co too low in energy beside many of their compounds, so one that has been made can seem unstable, most of all where that element is among its competing phases.", "r²SCAN can give a metal moments that are too large, or that the real one lacks, and can choose the wrong order."], "values": {"filled_shells": {"Zr 4d": {"electrons_per_atom": 3.2, "centre_eV": -2.39, "lower_mark_eV": -4.1, "upper_mark_eV": -0.7}, "Co 3d": {"electrons_per_atom": 7.8, "centre_eV": -2.18, "lower_mark_eV": -3.5, "upper_mark_eV": -1.0}}, "states_at_the_fermi_level_per_eV_per_atom": 0.38, "mean_states_per_eV_per_atom_in_ranges_from_the_fermi_level": {"−1.5 to 0 eV": 0.99, "−0.3 to 0 eV": 0.41, "0 to 0.3 eV": 0.41, "0 to 1.5 eV": 0.77}, "shares_at_the_fermi_level_percent": {"Zr 4d": 49, "Co 3d": 21, "the rest": 30}, "states_at_the_fermi_level_per_eV_per_atom_of_its_element": {"Zr 4d": 0.44, "Co 3d": 0.16}}, "structure": {"cell": {"a": 4.494, "b": 6.364, "c": 13.476}, "sites": [["Mg", "2a", 0, 0, 0], ["Zr", "2d", 0.5, 0, 0.5], ["Zr", "4i", 0, 0, 0.3312], ["Zr", "4j", 0.5, 0, 0.1582], ["Co", "4h", 0, 0.2358, 0.5], ["Co", "8l", 0, 0.2567, 0.171]], "relaxed_in": "r²SCAN", "starting_structure": "a calculated one from the Alexandria database"}, "ground_state": {"method": "r²SCAN", "program": "our DFT code", "energy_above_hull_meV_per_atom": 4, "magnetic_order": "ferromagnetic"}, "notes_on_the_results": {"notes": ["Within 1.5 eV of the Fermi level the density of states, per eV and atom and averaged over about 0.1 eV, is highest (1.91) at +1.35 eV. Within 1.5 eV of the Fermi level it is lowest (0.38) at the Fermi level."]}, "run_times": {"this_property": ["Our DFT code, r²SCAN single point with density of states (12 atoms, 8×8×8 k-mesh, 16×16×16 k-mesh for the density of states, spin-polarised): 2.4 min on 16 vCPUs (AMD EPYC)."]}}